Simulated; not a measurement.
{"formula": "Zn8Ga2Al", "space_group": "C2/m", "property": "electric field gradients and quadrupole couplings", "method": {"name": "r²SCAN", "program": "dft", "known_error": "In our tests on 74 crystals, 83 quadrupole couplings of various elements lay typically 10% from the measured ones, and within 25% four times in five, though small ones can be far off."}, "notes": ["The gradients are for atoms at rest. Vzz is the tensor's principal value of largest size. A coupling is the size of eQVzz/h, for the isotope's tabulated quadrupole moment Q (Stone, IAEA, INDC(NDS)-0833, 2021). A site's number counts its element's sites in the structure's order."], "caution": "The crystal's structure or ground state is in some doubt; see the notes after the results.", "structure": {"cell": {"a": 16.202, "b": 3.837, "c": 5.964, "beta": 113.26}, "sites": [["Zn", "4i", 0.0835, 0, 0.4678], ["Zn", "4i", 0.1706, 0, 0.9226], ["Zn", "4i", 0.3704, 0, 0.8045], ["Zn", "4i", 0.4577, 0, 0.2672], ["Ga", "4i", 0.2811, 0, 0.3539], ["Al", "2a", 0, 0, 0]], "relaxed_in": "r²SCAN", "starting_structure": "a calculated one from the Alexandria database"}, "values": {"sites": {"Zn1": {"Vzz_1e21_V_per_m2": -4.11, "asymmetry": 0.52, "isotope": "67Zn", "quadrupole_coupling_size_MHz": 12.1, "highest_NQR_line_MHz": 3.47}, "Zn2": {"Vzz_1e21_V_per_m2": -5.15, "asymmetry": 0.23, "isotope": "67Zn", "quadrupole_coupling_size_MHz": 15.2, "highest_NQR_line_MHz": 4.51}, "Zn3": {"Vzz_1e21_V_per_m2": -4.74, "asymmetry": 0.48, "isotope": "67Zn", "quadrupole_coupling_size_MHz": 14.0, "highest_NQR_line_MHz": 4.03}, "Zn4": {"Vzz_1e21_V_per_m2": -3.51, "asymmetry": 0.74, "isotope": "67Zn", "quadrupole_coupling_size_MHz": 10.4, "highest_NQR_line_MHz": 2.86}, "Ga": {"Vzz_1e21_V_per_m2": -10.6, "asymmetry": 0.31, "isotope": "69Ga", "quadrupole_coupling_size_MHz": 43.6, "highest_NQR_line_MHz": 22.2}, "Al": {"Vzz_1e21_V_per_m2": -2.07, "asymmetry": 0.53, "Vzz_axis": "towards a neighbouring Zn", "isotope": "27Al", "quadrupole_coupling_size_MHz": 7.32, "highest_NQR_line_MHz": 2.09}}}, "ground_state": {"method": "r²SCAN", "program": "dft", "energy_above_hull_meV_per_atom": 47, "magnetic_order": "none"}, "notes_on_the_results": {"notes": ["By Löwdin's projections, Al's p orbital along the axis of Vzz holds 1.21 electrons, and the two across it 1.10 each on average. These counts move charge from anions to cations, so they compare only between sites with like neighbours, and to about 0.03 electron. In our tests an imbalance of under 0.2 electron followed the gradient poorly.", "At Zn1, Zn2, Zn3, Zn4 and Ga, a coarser mesh of k-points may change the gradient by up to a quarter, or by 0.04 × 10²¹ V/m² where it is small.", "The remaining notes are on the crystal's structure and ground state.", "The crystal's relaxation moved far from the starting structure."]}, "run_times": {"this_property": ["r²SCAN single point with electric field gradients, 2 runs (11 atoms): 13 s (560 k-points) and 26 s (1,296 k-points) on 16 vCPUs (AMD EPYC).", "r²SCAN single point (11 atoms, 560 k-points): 17 s on 16 vCPUs (AMD EPYC).", "Together these used 15 vCPU-minutes."]}}